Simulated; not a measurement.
{"formula": "Ba6Fe25S27", "space_group": "P-4m2", "property": "electric field gradients and quadrupole couplings", "method": {"name": "r²SCAN", "program": "dft", "known_error": "In our tests on 74 crystals, none a known magnet or with a U, 83 quadrupole couplings lay typically 10% from the measured ones, but small ones can be far off, and in four salts with nearly degenerate d orbitals Fe's Mössbauer splittings were mostly 1.6 to 3 times too large."}, "notes": ["The gradients are for atoms at rest. Vzz is the tensor's principal value of largest size. A coupling is the size of eQVzz/h, for the isotope's tabulated quadrupole moment Q (Stone, IAEA, INDC(NDS)-0833, 2021). A site's number counts its element's sites in the structure's order.", "The gradients are those of the magnetic state, whose order, uneven filling of the orbitals or slight distortion can give a site a gradient or an asymmetry that the structure's symmetry forbids. Where it makes a site's atoms differ, the largest is given. An NQR line leaves out the hyperfine field of that order, which would split it.", "The remaining notes are on the crystal's structure and ground state.", "r²SCAN's large moments can open a gap in a chalcogenide or pnictide of Fe, Co or Ni that is really a metal, as FeSe is, though a real gap may also be over twice as wide.", "r²SCAN can choose the wrong magnetic order, or give one to a crystal that really has none.", "r²SCAN puts the magnetic metals Cr, Fe and Co too low in energy beside many of their compounds, so this crystal's energy above the hull may be too high."], "caution": "Some of these results are doubtful; see the notes after them.", "structure": {"cell": {"a": 10.348, "c": 10.442}, "sites": [["Ba", "2e", 0, 0, 0.2006], ["Ba", "4j", 0.3038, 0, 0.4999], ["Fe", "1b", 0.5, 0.5, 0], ["Fe", "8l", 0.1279, 0.371, 0.1327], ["Fe", "8l", 0.1275, 0.3735, 0.8701], ["Fe", "8l", 0.3756, 0.3758, 0.6243], ["S", "1d", 0, 0, 0.5], ["S", "2f", 0.5, 0.5, 0.2294], ["S", "2g", 0, 0.5, 0.2655], ["S", "2g", 0, 0.5, 0.735], ["S", "4j", 0.2447, 0, 0.9993], ["S", "4k", 0.2322, 0.5, 0.5001], ["S", "4k", 0.2558, 0.5, 0.0017], ["S", "8l", 0.2283, 0.229, 0.7288]], "relaxed_in": "r²SCAN", "starting_structure": "a measured one from the Crystallography Open Database"}, "values": {"sites": {"Ba1": {"Vzz_1e21_V_per_m2": -4.97, "asymmetry": 0.03, "isotope": "137Ba", "quadrupole_coupling_size_MHz": 28.4, "highest_NQR_line_MHz": 14.2}, "Ba2": {"Vzz_1e21_V_per_m2": -7.8, "asymmetry": 0.13, "isotope": "137Ba", "quadrupole_coupling_size_MHz": 44.5, "highest_NQR_line_MHz": 22.3}, "Fe1": {"Vzz_1e21_V_per_m2": 10.8, "asymmetry": 0.0}, "Fe2": {"Vzz_1e21_V_per_m2": -6.1, "asymmetry": 0.31}, "Fe3": {"Vzz_1e21_V_per_m2": -5.89, "asymmetry": 0.36}, "Fe4": {"Vzz_1e21_V_per_m2": 2.49, "asymmetry": 0.69}, "S1": {"Vzz_1e21_V_per_m2": 0.62, "asymmetry": 0.0, "Vzz_axis": "along c (towards a neighbouring Ba)", "isotope": "33S", "quadrupole_coupling_size_MHz": 1.04, "highest_NQR_line_MHz": 0.518}, "S2": {"Vzz_1e21_V_per_m2": 3.45, "asymmetry": 0.3, "Vzz_axis": "along c (towards a neighbouring Fe)", "isotope": "33S", "quadrupole_coupling_size_MHz": 5.78, "highest_NQR_line_MHz": 2.93}, "S3": {"Vzz_1e21_V_per_m2": -1.41, "asymmetry": 0.23, "Vzz_axis": "along c", "isotope": "33S", "quadrupole_coupling_size_MHz": 2.37, "highest_NQR_line_MHz": 1.2}, "S4": {"Vzz_1e21_V_per_m2": -1.14, "asymmetry": 0.01, "Vzz_axis": "along c", "isotope": "33S", "quadrupole_coupling_size_MHz": 1.92, "highest_NQR_line_MHz": 0.958}, "S5": {"Vzz_1e21_V_per_m2": 2.48, "asymmetry": 0.5, "Vzz_axis": "along c", "isotope": "33S", "quadrupole_coupling_size_MHz": 4.16, "highest_NQR_line_MHz": 2.17}, "S6": {"Vzz_1e21_V_per_m2": 0.81, "asymmetry": 0.64, "Vzz_axis": "at 46° to its shortest bond (to Fe)", "isotope": "33S", "quadrupole_coupling_size_MHz": 1.37, "highest_NQR_line_MHz": 0.728}, "S7": {"Vzz_1e21_V_per_m2": -2.24, "asymmetry": 0.53, "Vzz_axis": "at right angles to c", "isotope": "33S", "quadrupole_coupling_size_MHz": 3.76, "highest_NQR_line_MHz": 1.97}, "S8": {"Vzz_1e21_V_per_m2": -0.52, "asymmetry": 0.87, "Vzz_axis": "at 50° to its shortest bond (to Fe)", "isotope": "33S", "quadrupole_coupling_size_MHz": 0.88, "highest_NQR_line_MHz": 0.493}}}, "ground_state": {"method": "r²SCAN", "program": "dft", "energy_above_hull_meV_per_atom": 34, "magnetic_order": "ferrimagnetic"}, "notes_on_the_results": {"notes": ["By Löwdin's projections, S2's p orbital along the axis of Vzz holds 1.59 electrons, and the two across it 1.66 each on average; S5's p orbital along the axis of Vzz holds 1.58 electrons, and the two across it 1.63 each on average; S7's p orbital along the axis of Vzz holds 1.64 electrons, and the two across it 1.61 each on average. These counts move charge from anions to cations, so they compare only between sites with like neighbours, and to about 0.03 electron. In our tests an imbalance of under 0.2 electron followed the gradient poorly.", "Where the asymmetry is near 1, Vzz's sign and axis say little.", "The remaining notes are on the crystal's structure and ground state.", "Its volume ends 5% larger than in the measured structure from which it began, which is beyond the usual error.", "The crystal's structure is within 0.1 Å of space group P4/mmm.", "The crystal's relaxation began in space group Pm-3m with 58 atoms in the primitive cell, and didn't keep that symmetry."]}, "run_times": {"this_property": ["r²SCAN single point with electric field gradients (58 atoms, 36 k-points, spin-polarised): 20 min on 16 vCPUs (Intel Xeon).", "r²SCAN single point (58 atoms, 36 k-points, spin-polarised): 3.7 min on 16 vCPUs (AMD EPYC).", "Together these used 6.4 vCPU-hours."]}}